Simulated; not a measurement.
{"formula": "MgCd3Se4", "space_group": "P-43m", "property": "phonon spectrum", "method": {"name": "harmonic phonons by finite displacements in r²SCAN+rVV10", "program": "The DFT code for the forces and phonopy 4.13 for the interpolation, with our own scripts for the force constants and sums", "known_error": "In our tests of r²SCAN on insulators without moments, the highest optical frequency at Γ, without any longitudinal shift, was typically 1.3% from the measured one (91 crystals) and the entropy at 298 K 1.2% (62), with nine in ten within about 6 and 4%, but one soft polar mode was 30% too low."}, "notes": ["The force constants are from frozen waves at 5 distinct wavevectors, on a superlattice that is at least 17 Å across.", "The LO–TO splitting is from Born charges and ε∞ found by perturbation theory with r²SCAN.", "The optical frequencies at Γ are without the shift of the longitudinal modes.", "The sums over the modes are given whether or not the crystal survives to each temperature, and leave out anharmonicity and thermal expansion.", "An instability between the calculated wavevectors could be missed, as could a weak one to a uniform strain.", "The Debye temperature is that of a Debye spectrum with the same mean frequency, and can lie far from the usual one, which rests on the sound waves.", "The dispersion's lines are in the reciprocal axes of the conventional cell, and run from Γ up to the wave that doubles the primitive cell. A point with * is interpolated, which is least sure for the lowest branches, and can make a real mode imaginary. At ζ = 0 the longitudinal modes have their shift for that direction.", "The remaining notes are on the crystal's structure and ground state.", "The gap in r²SCAN+rVV10 is typically 20 to 30% too narrow, by our tests."], "structure": {"cell": {"a": 6.057}, "sites": [["Mg", "1a", 0, 0, 0], ["Cd", "3c", 0, 0.5, 0.5], ["Se", "4e", 0.2446, 0.2446, 0.2446]], "relaxed_in": "r²SCAN+rVV10", "starting_structure": "a calculated one from the Open Quantum Materials Database"}, "values": {"has_imaginary_modes": false, "highest_frequency_cm-1": 300, "optical_frequencies_at_gamma_cm-1": [40, 40, 40, 55, 55, 55, 157, 157, 157, 173, 173, 173, 174, 176, 176, 185, 185, 185, 282, 282, 282], "highest_longitudinal_frequency_at_gamma_cm-1": 299, "frequencies_at_zone_boundary_cm-1": {"R": [31, 31, 31, 34, 34, 42, 42, 42, 122, 144, 144, 144, 172, 172, 176, 176, 176, 186, 187, 187, 187, 284, 284, 284], "M": [37, 38, 43, 43, 58, 62, 62, 77, 106, 129, 129, 132, 171, 176, 178, 178, 178, 180, 192, 195, 195, 280, 280, 288], "X": [38, 38, 44, 44, 51, 63, 71, 71, 86, 114, 150, 150, 166, 167, 174, 174, 183, 183, 193, 195, 200, 276, 276, 300]}, "dispersion_cm-1": {"(ζ, 0, 0)": {"ζ = 0": [0, 0, 0, 40, 40, 40, 55, 55, 56, 157, 157, 161, 173, 173, 173, 176, 176, 185, 185, 185, 196, 282, 282, 299], "ζ = 1/8*": [11, 11, 25, 42, 42, 42, 57, 57, 58, 153, 156, 156, 172, 173, 173, 174, 181, 185, 185, 188, 196, 281, 281, 299], "ζ = 1/4*": [22, 22, 45, 45, 45, 48, 62, 62, 63, 139, 154, 154, 170, 171, 174, 174, 184, 184, 188, 191, 198, 279, 279, 299], "ζ = 3/8*": [33, 33, 45, 45, 49, 60, 69, 69, 76, 124, 151, 151, 167, 168, 174, 174, 183, 183, 192, 194, 199, 277, 277, 300], "ζ = 1/2": [38, 38, 44, 44, 51, 63, 71, 71, 86, 114, 150, 150, 166, 167, 174, 174, 183, 183, 193, 195, 200, 276, 276, 300]}, "(ζ, ζ, 0)": {"ζ = 0": [0, 0, 0, 40, 40, 40, 55, 55, 56, 157, 157, 161, 173, 173, 173, 176, 176, 185, 185, 185, 196, 282, 282, 299], "ζ = 1/8*": [10, 21, 36, 41, 44, 44, 55, 59, 63, 150, 152, 156, 172, 172, 174, 177, 180, 185, 187, 189, 197, 280, 281, 298], "ζ = 1/4*": [21, 40, 43, 49, 50, 55, 62, 66, 78, 136, 138, 150, 171, 172, 176, 177, 180, 183, 190, 193, 196, 280, 281, 294], "ζ = 3/8*": [32, 42, 47, 48, 53, 59, 63, 74, 97, 126, 131, 141, 172, 174, 177, 178, 179, 180, 192, 193, 195, 280, 281, 289], "ζ = 1/2": [37, 38, 43, 43, 58, 62, 62, 77, 106, 129, 129, 132, 171, 176, 178, 178, 178, 180, 192, 195, 195, 280, 280, 288]}, "(ζ, ζ, ζ)": {"ζ = 0": [0, 0, 0, 40, 40, 40, 55, 55, 56, 157, 157, 161, 173, 173, 173, 176, 176, 185, 185, 185, 196, 282, 282, 299], "ζ = 1/8*": [15, 15, 41, 45, 45, 48, 58, 58, 67, 150, 150, 150, 172, 172, 175, 178, 178, 184, 189, 189, 197, 281, 281, 297], "ζ = 1/4": [29, 29, 40, 47, 47, 60, 60, 69, 95, 133, 140, 140, 173, 173, 178, 178, 178, 180, 191, 191, 196, 280, 280, 292], "ζ = 3/8*": [34, 34, 35, 43, 43, 48, 48, 57, 116, 136, 141, 141, 173, 173, 177, 177, 177, 183, 189, 189, 192, 282, 282, 287], "ζ = 1/2": [31, 31, 31, 34, 34, 42, 42, 42, 122, 144, 144, 144, 172, 172, 176, 176, 176, 186, 187, 187, 187, 284, 284, 284]}}, "density_of_states": {"bin_width_cm-1": 20, "percent_of_modes": [1, 8, 18, 8, 2, 2, 6, 6, 19, 18, 0, 0, 0, 3, 9]}, "mean_frequency_cm-1": 141, "mean_frequency_by_element_cm-1": {"Mg": 248, "Cd": 100, "Se": 145}, "debye_temperature_of_the_mean_frequency_K": 271, "widest_gap_cm-1": 76, "branch_groups": [{"branches": 21, "range_cm-1": [0, 200], "kinetic_energy_percent": {"Se": 55, "Cd": 43}}, {"branches": 3, "range_cm-1": [276, 300], "kinetic_energy_percent": {"Mg": 81, "Se": 18}}], "zero_point_energy_meV_per_atom": 26.2, "vibrational_free_energy_meV_per_atom": {"50 K": 25, "100 K": 18, "200 K": -7, "298 K": -44, "600 K": -199, "1000 K": -466}, "vibrational_entropy_J_per_K_mol_atoms": {"50 K": 7.5, "100 K": 17.0, "200 K": 31.1, "298 K": 40.3, "600 K": 57.3, "1000 K": 70.0}, "isochoric_heat_capacity_J_per_K_mol_atoms": {"50 K": 10.1, "100 K": 17.5, "200 K": 22.4, "298 K": 23.7, "600 K": 24.6, "1000 K": 24.8}, "isochoric_specific_heat_at_298_K_J_per_g_K": 0.28, "mean_on_site_force_constant_N_per_m": {"Mg": 97, "Cd": 90, "Se": 117}, "rms_displacement_along_one_axis_at_298_K_Å": {"Mg": 0.137, "Cd": 0.148, "Se": 0.13}, "rms_displacement_along_one_axis_at_0_K_Å": {"Mg": 0.062, "Cd": 0.048, "Se": 0.046}}, "ground_state": {"method": "r²SCAN+rVV10", "program": "dft", "energy_above_hull_meV_per_atom": 8, "magnetic_order": "none"}, "notes_on_the_results": {"notes": ["The zone's boundary is listed only where a wave doubles the cell. The softest mode there has 64% of its kinetic energy on Cd and 36% on Se. Cd moves furthest."]}, "run_times": {"this_property": ["r²SCAN+rVV10 single point (8 atoms, 128 k-points): 22 s on 4 vCPUs (AMD EPYC).", "r²SCAN+rVV10 single point, 20 runs: from 12 s (8 atoms, 128 k-points) to 79 s (32 atoms, 32 k-points) on 16 vCPUs (AMD EPYC), summing to 11 min.", "r²SCAN DFPT permittivity and Born charges with their ground state (8 atoms, 5×5×5 k-mesh, further k-points of its own for the field's response): 21 s on 16 vCPUs (AMD EPYC).", "phonopy, phonon spectrum and thermal properties from given force constants (8 atoms): 2 s on 4 vCPUs (AMD EPYC).", "phonopy, phonon density of states from given force constants (8 atoms): 2 s on 4 vCPUs (AMD EPYC).", "phonopy, phonon dispersion from given force constants (8 atoms): 2 s on 4 vCPUs (AMD EPYC).", "Together these used 3.1 vCPU-hours."]}}